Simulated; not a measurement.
{"formula": "YbCuGe", "space_group": "P6_3/mmc", "property": "magnetic ground state among collinear orders", "method": {"name": "r²SCAN", "program": "dft", "known_error": "On compounds of Ce, Yb and the actinides in our tests, it told rightly whether a magnet has a net moment or is an antiferromagnet in 29 of 41, and gave moments to 30 of 43 that have no magnetic order. Its competing phases and elements may have used any of our builds. Put on one zero, their energies agreed within 0.13 meV per atom in nine of ten, but about one magnetic run in fifty ended in another state."}, "notes": ["The moments are spins alone, and a site's is that within a sphere whose radius is about 0.4 of its atom's shortest bond.", "The values with spin–orbit coupling rest on a further run, with no atom moved and the spins started along c. All the others leave it out.", "A real form can lie above another if it is made at high pressure or temperature. DFT can also misrank two forms, as r²SCAN puts rutile above anatase, and hcp Co above bcc.", "r²SCAN binds trivalent Yb too weakly, by about 0.6 eV for each Yb atom beyond its usual error, and divalent YbCl₂ by 0.4, in our tests against measurement. It also puts Yb's filled 4f levels too high, which narrows the gap of a compound of divalent Yb or closes it."], "caution": "Some of these results are doubtful; see the notes after them.", "structure": {"cell": {"a": 4.167, "c": 7.626}, "sites": [["Yb", "2a", 0, 0, 0], ["Cu", "2c", "1/3", "2/3", 0.25], ["Ge", "2d", "1/3", "2/3", 0.75]], "relaxed_in": "r²SCAN", "starting_structure": "a measured one from the Crystallography Open Database"}, "values": {"magnetic_order": "antiferromagnetic", "kind_of_order_is_decided_in_this_method": false, "net_moment_μB_per_formula_unit": 0.0, "site_moments_μB": {"Yb": [0.37, -0.37]}, "with_spin_orbit": {"sizes_of_spin_moments_μB": {"Yb": 0.23}}, "without_it_on_the_same_k_points": {"sizes_of_spin_moments_μB": {"Yb": 0.37}}, "list_of_orders": [{"order": "the ground state's order (spins opposed in all of the Yb–Yb pairs at 3.88 Å and 2/3 at 4.14 Å)", "energy_meV_per_magnetic_atom": -5.6}, {"order": "spins opposed in half of the Yb–Yb pairs at 3.88 Å and 2/3 at 4.14 Å", "energy_meV_per_magnetic_atom": -5.0}, {"order": "spins opposed in half of the Yb–Yb pairs at 3.88 Å and none at 4.14 Å", "energy_meV_per_magnetic_atom": -5.0}, {"order": "spins opposed in all of the Yb–Yb pairs at 3.88 Å and none at 4.14 Å", "energy_meV_per_magnetic_atom": -3.9}, {"order": "parallel spins", "energy_meV_per_magnetic_atom": 0}]}, "ground_state": {"method": "r²SCAN", "program": "dft", "energy_above_hull_meV_per_atom": 16}, "notes_on_the_results": {"notes": ["By their coarse meshes of k-points, the list's energies can be several meV off.", "Its volume ends 6% larger than in the measured structure from which it began, which is beyond the usual error.", "The crystal's relaxation began in space group P6_3mc with 6 atoms in the primitive cell, and ended within 0.03 Å of the higher symmetry of space group P6_3/mmc.", "The crystal lies 16 meV per atom above another structure of this formula, one from Alexandria in space group Pnma.", "The magnetic order is undecided, since the lowest states are too close to rank with confidence. One of them has a net moment of 0.5 μB per formula unit, and the values are for another. Spins are opposed in all of the Yb–Yb pairs at 3.81 Å and in 2/3 at 4.17 Å. The spins form alternating (102) layers, 2.6 Å apart. DFT often gives a metal weak moments that the real one lacks, so this one's may not be real.", "This is the lowest state found from 12 collinear starts. The list's distances and energies, per Yb, are from rougher runs with fewer k-points, on the structure to which parallel spins first relaxed. With the two compared states relaxed and with the full k-points, this state lies 3.5 meV per Yb below parallel spins. The list leaves out further states, from −2.6 up.", "Spin–orbit coupling takes the ground state's density of states at the Fermi level from 1.58 to 2.43 per eV per atom. So large a change may come from a sharp peak, and is then unreliable."]}}